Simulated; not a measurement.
{"formula": "ScAg8", "space_group": "I4/mmm", "property": "optical response and colour of a metal", "method": {"name": "r²SCAN", "program": "dft", "known_error": "In our tests on 21 metals, its reflectance near 633 nm missed the measured one by 4 percentage points in the median, but by 19 to 28 in copper, TiN and AuAl₂, and in an earlier test by 38 in VN."}, "notes": ["The spectrum is that of independent particles, without local fields or spin–orbit coupling. The free electrons' damping isn't calculated, but taken as 0.1 eV. The transitions between bands are smeared by 0.1 eV, and their lifetimes, which would smooth peaks and dips, are left out.", "A reflectance is a flat surface's at normal incidence, and the colour is that of its mirror reflection in daylight. They and ε are means over polarisations. The film is free-standing and has that mean ε, and the sunlight is AM1.5G. The sphere is far smaller than the wavelength, and a value for a range is a mean over photon energy. The dip is the lowest clear local minimum from 390 to 750 nm, and its place is only rough.", "r²SCAN puts the filled d bands of Ag too high, so any transitions from them begin too low, in a true metal by some tenths of an eV.", "The lowest plasmon is taken as the first energy at which ε₁ rises through zero with an ε₂ under 2, or under 5 if that zero is sharp. The strongest peak of energy loss can lie far higher. Over 8 eV ε₁ often grazes zero, so the plasmon can be many eV wide, and another zero could have counted. Its energy hasn't been tested against measurement."], "caution": "The crystal's structure or ground state is in some doubt; see the notes after the results.", "values": {"unscreened_plasma_energy_of_free_electrons_eV": 5.03, "least_unscreened_plasma_energy_over_polarisations_eV": 4.84, "polarisation_of_plasmon_and_onset": "along c", "lowest_plasmon_eV": 8.26, "interband_onset_eV": null, "reflectance_percent": {"450 nm": 66, "550 nm": 48, "633 nm": 66, "650 nm": 69}, "permittivity_at_633_nm": {"ε1": -8.5, "ε2": 8.8}, "dip_in_reflectance": {"wavelength_nm": 550, "reflectance_percent": 48}, "interband_ε2": {"0.5 eV": 112, "0.75 eV": 52, "1 eV": 35, "1.25 eV": 21, "1.5 eV": 15, "2 eV": 8.3, "3 eV": 7.3, "5 eV": 6.6}, "plasmonic_quality_−ε1/ε2_at_633_nm": 0.97, "colour_CIELAB": {"L*": 78, "a*": 13, "b*": -10, "C*": 17}, "sunlight_absorbed_by_an_opaque_piece_percent": 29, "daylight_through_a_10_nm_film_percent": 36, "width_of_hyperbolic_range_eV": 0.0, "absorption_of_a_small_sphere_in_water_um2_per_um3": {"400 to 700 nm": 21, "700 to 1350 nm": 3.7}, "mean_interband_ε2_from_800_to_2500_nm": 39}, "structure": {"cell": {"a": 8.753, "c": 4.161}, "sites": [["Sc", "2a", 0, 0, 0], ["Ag", "8h", 0.3324, 0.3324, 0], ["Ag", "8i", 0.3341, 0, 0]], "relaxed_in": "r²SCAN", "starting_structure": "a calculated one from the Alexandria database"}, "ground_state": {"method": "r²SCAN", "program": "dft", "energy_above_hull_meV_per_atom": 56, "magnetic_order": "none"}, "notes_on_the_results": {"notes": ["The free electrons' plasma energy is 5.03 eV (4.8 across c and 5.4 along c). The plasmon is given for light polarised along c, where the crystal conducts best. That polarisation's ε₁ first rises through zero at 3.75 eV, but with an ε₂ of 4.8 that is too damped to count as a plasmon. With such a loss a zero counts only if its width is under a fifth of its energy, and this one's width is 2.86 eV. The lowest zero that is sharp, or has little loss, is the plasmon at 8.26 eV.", "Up to 8 eV, the mean ε₂ of the transitions between bands has local peaks of 16 at 2.6 eV and 7.2 at 4.8 eV. For light polarised along c, the ε₂ of the transitions between bands is already over 1 at 0.3 eV, the lowest energy that is looked at, so no onset is given. A clear window, in which it stays under 1 just above the plasmon, is looked for only where the plasmon lies under 5 eV.", "At 633 nm, depending on the polarisation, it reflects 65% across c and 69% along c, a contrast of 4 points.", "Between 0.5 and 5 eV, a small sphere of it in water absorbs with its most prominent peak at 3.44 eV, where its cross-section for each volume is 118 μm² per μm³ and ε is −3.3 + 3.1i. The sphere's plasmon needs ε₁ near −3.5 and a small ε₂.", "From 3.89 eV to 4.68 eV, ε₁ is negative for one polarisation and positive for another, and that is the widest of several such stretches. But to count as hyperbolic it has to be larger in size than ε₂ in both, and no such range is 0.05 eV wide. Within that stretch it comes nearest at 4.45 eV, where ε is 0.30 + 5.9i across c and −0.28 + 5.4i along c.", "The remaining notes are on the crystal's structure and ground state.", "The crystal's relaxation moved far from the starting structure."]}, "run_times": {"this_property": ["r²SCAN single point with independent-particle optics (9 atoms, 375 k-points, 137 bands, k·p interpolation between the k-points): 99 s on 4 vCPUs (Intel Xeon)."]}}